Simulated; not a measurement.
{"formula": "Ba2SiO4", "space_group": "Pnma", "property": "the band gap in LAK, TASK, mTASK or HLE17, semilocal stand-ins for a hybrid", "method": {"name": "a meta-GGA made for gaps, starting from the crystal as relaxed in r²SCAN", "program": "VASP 6.6.1", "settings": {"functional": "mTASK"}, "run_in": "mTASK", "in_general": "Each meta-GGA is self-consistent on the ground state's structure and magnetic order, without spin–orbit coupling. Against measured gaps, our mean signed errors for s–p semiconductors and for insulators over 4.5 eV were: TASK +0.1 and −0.5 eV, mTASK +0.4 and +0.5, LAK −0.2 and −2.4, HLE17 −0.3 and −1.7, and r²SCAN −0.6 and −2.5. All were low for oxides with empty d shells, and TASK averaged −0.7 in oxides and fluorides. VASP gives the levels, and our own scripts find the band edges. Any check in GPAW calls Libxc through a wrapper of our own for LAK and HLE17, and makes some of its PAW files afresh."}, "values": {"band_gap_in_mTASK_in_eV": 7.05, "excess_of_the_least_direct_gap_over_the_band_gap_in_mTASK_in_eV": 0}, "structure": {"cell": {"a": 7.521, "b": 5.802, "c": 10.257}, "sites": [["Ba", "4c", 0.0086, 0.25, 0.1943], ["Ba", "4c", 0.3389, 0.25, 0.9155], ["Si", "4c", 0.272, 0.25, 0.5794], ["O", "4c", 0.194, 0.25, 0.4291], ["O", "4c", 0.4886, 0.25, 0.584], ["O", "8d", 0.1929, 0.0189, 0.6499]], "relaxed_in": "r²SCAN", "starting_structure": "a calculated one from the Materials Project"}, "notes_on_the_results": {"notes": ["Band gap in mTASK, by VASP, on the structure that r²SCAN gave: 7.05 eV, direct, at Γ.", "Band gap in r²SCAN itself, by our DFT code in the ground state: 5.40 eV, direct, at Γ."]}, "run_times": {"this_calculation": ["VASP, mTASK ground state and band-edge search (28 atoms, 24 k-points): 21 min on 16 vCPUs (AMD EPYC)."]}}